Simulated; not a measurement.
{"formula": "SbPS4", "space_group": "P-1", "property": "point defect", "of": {"defect": "F on S's site", "site": ["S", "2i", 0.2424, 0.6308, 0.6615]}, "method": {"name": "DD-RSH-CAM supercell at one k-point, with the atoms held where r²SCAN+rVV10 left them after a search in PBEsol, and corrected for its size", "program": "VASP 6.6.1, with our DFT code for the band gap and the permittivities, and pydefect 0.10.1 for the correction", "known_error": "Seventeen donors' levels were 0.19 eV from measured ones on average, but the six deeper than 0.1 eV were 0.4 off and the worst 1.7."}, "notes": ["Only the nearest neighbours are listed, so longer bonds may be left out.", "The remaining notes are on the crystal's structure and ground state.", "The gap in r²SCAN+rVV10 is typically 20 to 30% too narrow, by our tests."], "caution": "Some of these results are doubtful; see the notes after them.", "structure": {"cell": {"a": 6.322, "b": 13.014, "c": 22.477, "alpha": 89.91, "beta": 90.07, "gamma": 93.39}, "sites": [["Sb", "2i", 0.085, 0.4965, 0.3203], ["Sb", "2i", 0.1194, 0.773, 0.0878], ["Sb", "2i", 0.1436, 0.9837, 0.342], ["Sb", "2i", 0.3522, 0.9945, 0.8212], ["Sb", "2i", 0.385, 0.2706, 0.5869], ["Sb", "2i", 0.4142, 0.4834, 0.8418], ["P", "2i", 0.066, 0.4323, 0.1751], ["P", "2i", 0.114, 0.7965, 0.4467], ["P", "2i", 0.1411, 0.023, 0.1287], ["P", "2i", 0.3572, 0.9337, 0.6752], ["P", "2i", 0.3999, 0.2946, 0.9451], ["P", "2i", 0.4267, 0.5197, 0.6295], ["S", "2i", 0.0066, 0.5787, 0.1997], ["S", "2i", 0.0317, 0.76, 0.3612], ["S", "2i", 0.0502, 0.9126, 0.1895], ["S", "2i", 0.1194, 0.9032, 0.8997], ["S", "2i", 0.1548, 0.1983, 0.5022], ["S", "2i", 0.1578, 0.9253, 0.6037], ["S", "2i", 0.189, 0.1911, 0.9845], ["S", "2i", 0.2133, 0.6468, 0.8476], ["S", "2i", 0.2424, 0.6308, 0.6615], ["S", "2i", 0.1953, 0.8671, 0.7469], ["S", "2i", 0.2645, 0.4458, 0.5601], ["S", "2i", 0.2671, 0.4364, 0.943], ["S", "2i", 0.211, 0.3665, 0.2474], ["S", "2i", 0.282, 0.938, 0.4431], ["S", "2i", 0.2838, 0.9471, 0.0599], ["S", "2i", 0.2626, 0.424, 0.1036], ["S", "2i", 0.301, 0.6949, 0.4873], ["S", "2i", 0.2962, 0.4068, 0.3998], ["S", "2i", 0.3539, 0.1345, 0.1595], ["S", "2i", 0.3331, 0.7017, 0.0025], ["S", "2i", 0.3852, 0.1469, 0.348], ["S", "2i", 0.4526, 0.0795, 0.7004], ["S", "2i", 0.4726, 0.2599, 0.8594], ["S", "2i", 0.4906, 0.409, 0.6901]], "relaxed_in": "r²SCAN+rVV10", "starting_structure": "a measured one from the Crystallography Open Database"}, "values": {"host_band_gap_eV": 3.21, "stable_charges": [1, -1], "transition_levels": [{"charges": "+1/-1", "above_valence_band_eV": 2.07, "below_conduction_band_eV": 1.15}]}, "ground_state": {"method": "r²SCAN+rVV10", "program": "our DFT code", "energy_above_hull_meV_per_atom": 0, "magnetic_order": "none"}, "notes_on_the_results": {"notes": ["Charges from +1 to −1 were calculated, in a supercell of 144 atoms whose images lie 12.6 Å apart. There, at one mean-value k-point, away from Γ, VASP relaxed 13 defect structures with PBEsol, and then, with r²SCAN+rVV10, the best at each charge that the defect held. A relaxation stops, often at its first step in the second functional, once it is predicted to gain under 4 meV more in the first or 8 meV in the second, and that gain is counted. One that runs out of steps may have up to 50 meV left. The size correction (after Kumagai and Oba) uses a static permittivity of 7 to 22 by axis. Of three sites it is on the one that is lowest at a charge of +1, by 0.07 and 0.18 eV in PBEsol. Its other charges were started only there, and on another site its levels may differ. Of the 24 sites that S has, only three were calculated.", "VASP then ran DD-RSH-CAM on three of the defect's structures and on the perfect cell, with the atoms held. Those are the states that were stable in r²SCAN or might become so, and the hybrid hasn't tested any other charge. The valence-band top is the perfect cell's highest level, moved by r²SCAN's step from its k-point to the true top, and the gap of 3.2 eV is DD-RSH-CAM's by our DFT code. These values leave out spin–orbit coupling, which narrows the ground state's gap by 0.04 eV. DD-RSH-CAM's share of exact exchange falls from 100% at short range to 18% at long range, which is the inverse of the crystal's electronic permittivity, and is half way between at 0.4 Å.", "As the Fermi level rises through the gap, the defect's charge goes from +1 to −1. (+1/−1) lies 2.07 eV above the valence-band top and 1.15 eV below the conduction-band bottom. It takes more than one electron at once (negative U), and there the charge 0 lies 0.25 eV higher.", "Counting from the valence-band top, the study from r²SCAN+rVV10's energies, in HSE06's gap of 2.7 eV, has (+1/−1) at 1.60 eV. That puts (+1/−1) 1.15 eV below HSE06's conduction-band bottom.", "At a charge of +1, it has 1 P at 1.61 Å, where S had 1 P at 2.04 Å and 1 Sb at 2.61 Å (of which 1 Sb is now 3.04 Å away), and lies 0.6 Å off the site. At a charge of −1, it has 1 Sb at 1.95 Å, where S had 1 P at 2.04 Å and 1 Sb at 2.61 Å (of which 1 P is now 3.08 Å away), and lies 1.4 Å off the site, and one Sb atom has moved 0.8 Å towards the defect's site.", "At a charge of 0, DD-RSH-CAM leaves a force of 1.9 eV/Å, net of any in the perfect cell, on an atom of a localised state that misses being stable by 0.25 eV, so that state might gain up to some tenths of an eV by relaxing."]}, "run_times": {"this_property": ["Our DFT code, r²SCAN DFPT permittivity and Born charges with their ground state (72 atoms, 8 k-points, further k-points of its own for the field's response): 4.4 min on 16 vCPUs (AMD EPYC).", "Our DFT code, RPA@r²SCAN dielectric matrix at one q-point with its ground state (72 atoms, 2 k-points, 7,702 empty bands, 100 eV screening cutoff): 83 min on 32 vCPUs (Intel Xeon).", "Our DFT code, DD-RSH-CAM single point (72 atoms, 4 k-points): 11 min on 32 vCPUs (AMD EPYC).", "Our DFT code, r²SCAN single point, 2 runs (72 atoms): 3 s (6 k-points) and 3 s (24 k-points) on one H100 GPU.", "Our DFT code, r²SCAN single point with band energies, 3 runs (72 atoms, 6 k-points): from 24 s (bands at 14 k-points) to 55 s (bands at 32 k-points) on 16 vCPUs (AMD EPYC), summing to 2.2 min.", "Our DFT code, r²SCAN single point with band energies (72 atoms, 12 k-points, bands at 4 k-points): 4 s on one H100 GPU.", "Our DFT code, HSE06 single point (72 atoms, 4 k-points): 5.5 min on 32 vCPUs (AMD EPYC).", "Our DFT code, r²SCAN DFPT Γ-point phonons, permittivity and Born charges with their ground state (72 atoms, 8 k-points, further k-points of its own for the field's response): 53 min on 16 vCPUs (Intel Xeon).", "pydefect, finite-size charge corrections, 14 runs: 2 to 4 s each on 4 vCPUs, summing to 46 s.", "Its runs, timed or not, include those on the perfect crystal, and the semilocal search for the defect's structures."]}}